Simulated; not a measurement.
{"formula": "LaIrPdP2", "space_group": "P4/nmm", "property": "orbital make-up of the electronic states", "method": {"name": "r²SCAN, with Löwdin's projections of the states", "program": "our DFT code", "known_error": "In our tests on 61 crystals, our DFT code and VASP agreed within 0.05 eV on a centre and 1 point on a share nine times in ten, but another choice of orbitals often changes a share by 10 to 60% of itself, and typically moves a centre by 0.1 eV, or by 0.3 for an early metal's d and 0.7 for a metal's p."}, "notes": ["Our DFT code projects the states on free atoms' orbitals, made orthogonal by Löwdin's method, and our own script averages over energy, so counts and shares are approximate.", "A shell's centre is the mean energy of the middle 80% of its filled states, over all its element's atoms, and its marks are the means around their 10% and 90% points. Its count includes its share of the bonds, so a formally empty shell has one too.", "Energies are from the Fermi level, and states are counted down to −12 eV, or −17 for La 5d and P 3p. A shell may have gaps between its marks, so its centre is a mean and needn't be a level. Weight in a distant band can pull a mark far out, and the centre too.", "Densities of states are of both spins, and are converged to about 5%, except beside narrow peaks and in dips. Those at the Fermi level are averaged over about 0.1 eV, so beside a steep edge they take in its tail.", "The rest of the states lies in shells that aren't named, such as most elements' outer s, or in no orbital, as between the atoms. Most metals' empty p shells aren't projected on, so their neighbours' counts and shares take in part of that weight.", "The d shell of La is wide enough to take in part of the neighbours' states, so its weight in the filled states and at the Fermi level can be too high.", "The f shell of La is empty in the free atom, so its count is mixed in from other states, and its weight in the filled states and at the Fermi level depends much on the projection.", "These states are calculated without spin–orbit coupling, which would split Ir 5d."], "structure": {"origin_choice": 2, "cell": {"a": 4.286, "c": 9.563}, "sites": [["La", "2c", 0.25, 0.25, 0.2544], ["Ir", "2c", 0.25, 0.25, 0.606], ["Pd", "2a", 0.75, 0.25, 0], ["P", "2b", 0.75, 0.25, 0.5], ["P", "2c", 0.25, 0.25, 0.8562]], "relaxed_in": "r²SCAN", "starting_structure": "a calculated one from the Open Quantum Materials Database"}, "values": {"filled_shells": {"La 5d": {"electrons_per_atom": 2.2, "centre_eV": -3.15, "lower_mark_eV": null, "upper_mark_eV": -0.6}, "La 4f": {"electrons_per_atom": 0.2, "centre_eV": -2.11, "lower_mark_eV": -6.0, "upper_mark_eV": -0.3}, "Ir 5d": {"electrons_per_atom": 7.9, "centre_eV": -3.71, "lower_mark_eV": -6.5, "upper_mark_eV": -1.4}, "Pd 4d": {"electrons_per_atom": 9.2, "centre_eV": -3.27, "lower_mark_eV": -5.2, "upper_mark_eV": -1.3}, "P 3p": {"electrons_per_atom": 3.6, "centre_eV": -4.36, "lower_mark_eV": -7.0, "upper_mark_eV": -0.9}}, "states_at_the_fermi_level_per_eV_per_atom": 0.34, "mean_states_per_eV_per_atom_in_ranges_from_the_fermi_level": {"−1.5 to 0 eV": 0.58, "−0.3 to 0 eV": 0.39, "0 to 0.3 eV": 0.34, "0 to 1.5 eV": 0.26}, "shares_at_the_fermi_level_percent": {"P 3p": 32, "Pd 4d": 19, "La 5d": 18, "Ir 5d": 15, "La 4f": 5, "the rest": 11}, "states_at_the_fermi_level_per_eV_per_atom_of_its_element": {"La 5d": 0.31, "La 4f": 0.084, "Ir 5d": 0.26, "Pd 4d": 0.32, "P 3p": 0.27}}, "ground_state": {"method": "r²SCAN", "program": "our DFT code", "energy_above_hull_meV_per_atom": 0, "magnetic_order": "none"}, "notes_on_the_results": {"notes": ["Part of La 5d lies far down, among the s bands, which pull its lower mark down to −9.5 eV, so that isn't given as a value.", "Within 1.5 eV of the Fermi level the density of states, per eV and atom and averaged over about 0.1 eV, is highest (0.80) at the lower end of that range. Within 1.5 eV of the Fermi level it is lowest (0.15) at +1.15 eV."]}, "run_times": {"this_property": ["Our DFT code, r²SCAN single point with density of states (10 atoms, 256 k-points, 1,575-point k-mesh for the density of states): 14 s on 16 vCPUs (AMD EPYC)."]}}